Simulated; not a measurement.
{"formula": "Ru2B3", "space_group": "P6_3/mmc", "property": "dilute substitutional solute", "of": {"solute": "O", "on_the_site_of": "B"}, "method": {"name": "r²SCAN supercell, relaxed in a fixed cell and corrected for its strain", "program": "dft", "known_error": "In pure non-magnetic metals, plain r²SCAN missed 22 measured heats of solution by 0.13 eV on average and up to 0.5, 32 changes of volume by 0.6 Å³ and up to 3.8, with transition metals' the worst, and 18 bindings with a vacancy by 0.07 eV and up to 0.2, and all three heats at saturation were 0.3 to 0.7 eV too high; no compound was checked."}, "notes": ["One atom of O took the place of one of B in a supercell of 90 atoms that repeats every 8.7 Å, and the atoms were relaxed in the fixed cell. Each of two unlike sites was calculated.", "No site between the atoms was calculated. Each relaxation kept its starting symmetry, so a lower form with less would have been missed. Zero-point motion and the entropy of vibrations are left out.", "An element's sites are numbered in the order in which the structure lists them."], "structure": {"cell": {"a": 2.91, "c": 12.758}, "sites": [["Ru", "4f", "1/3", "2/3", 0.6399], ["B", "2c", "1/3", "2/3", 0.25], ["B", "4f", "1/3", "2/3", 0.0309]], "relaxed_in": "r²SCAN", "starting_structure": "a measured one from the Crystallography Open Database"}, "values": {"replaces": "B", "site": ["B", "4f", "1/3", "2/3", 0.0309], "heat_of_solution_from_its_element_eV": 1.41, "chemical_potential_of_the_replaced_atom_for_that_heat_from_its_element_eV": -0.36, "heat_of_solution_at_saturation_eV": 5.41, "change_of_volume_Å3_per_solute_atom": 3.8}, "ground_state": {"method": "r²SCAN", "program": "dft", "energy_above_hull_meV_per_atom": 0, "magnetic_order": "none"}, "notes_on_the_results": {"notes": ["Its heat of solution on B2 is 1.41 eV, counted from O₂ molecules. That is for the growth of the host that favours the solute most, with a chemical potential, counted from the element at 0 K, of −0.36 eV for B, in equilibrium with solid RuB (structure by analogy). It would be 1.73 eV on B1. At saturation the heat on B2 is 5.41 eV, with chemical potentials, counted from the elements at 0 K, of −4.00 eV for O and −0.36 eV for B, in equilibrium with solid RuB (structure by analogy) and solid B₂O₃ from the Materials Project. That heat depends on how stable solid RuB really is, for which only a predicted structure was used. The higher that is, the less dissolves there. The other elements' sites weren't calculated, and may be cheaper.", "Relaxing moves the nearest atoms: 3 B by 0.11 Å inwards on average; 4 Ru by 0.10 to 0.30 Å outwards. By the cell's stress and the host's bulk modulus, each atom of O would swell the crystal by 3.8 Å³, or 41% of a mean atom's volume. For the fixed cell's strain, 0.01 eV has been taken off its energy there. No moment was put on the solute."]}, "run_times": {"this_property": ["Choice of a supercell: 2 s on 16 vCPUs (AMD EPYC).", "r²SCAN single point, 3 runs (10 atoms, 2,205 k-points): 12 to 17 s each on 4 vCPUs (AMD EPYC), summing to 42 s.", "r²SCAN single point, 4 runs (90 atoms): from 68 s (3×3×3 k-mesh, spin-polarised) to 3.7 min (245 k-points) on 16 vCPUs (AMD EPYC), summing to 9.0 min.", "r²SCAN relaxation in a fixed cell, 4 runs (90 atoms, 3×3×3 k-mesh): from 47 s (5 steps) to 69 s (8 steps) on 16 vCPUs (AMD EPYC), summing to 3.8 min.", "Together these used 3.5 vCPU-hours.", "Its runs, timed or not, include those on the perfect crystal, but not any shared ones behind its elements' energies and its competing phases."]}}